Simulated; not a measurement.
{"formula": "KAl3Si3O10(OH)2", "space_group": "Cc", "property": "electric field gradients and quadrupole couplings", "method": {"name": "r²SCAN", "program": "dft", "known_error": "In our tests on 74 crystals, 83 quadrupole couplings of various elements lay typically 10% from the measured ones, and within 25% four times in five, though small ones can be far off."}, "notes": ["The gradients are for atoms at rest. Vzz is the tensor's principal value of largest size. A coupling is the size of eQVzz/h, for the isotope's tabulated quadrupole moment Q (Stone, IAEA, INDC(NDS)-0833, 2021). A site's number counts its element's sites in the structure's order.", "Our tests had no ²H. Where water or a CH₃, NH₃ or NH₄ group turns, a measured coupling is an average, and can be far smaller.", "The remaining notes are on the crystal's structure and ground state.", "The gap in r²SCAN is typically 20 to 30% too narrow, by our tests."], "caution": "Some of these results are doubtful; see the notes after them.", "structure": {"cell": {"a": 5.175, "b": 8.994, "c": 20.257, "beta": 96.06}, "sites": [["K", "4a", 0.0009, 0.096, -0.0022], ["Al", "4a", 0.033, 0.4238, 0.1099], ["Al", "4a", 0.2483, 0.4164, 0.7411], ["Al", "4a", 0.2502, 0.0806, 0.7409], ["H", "4a", 0.1026, 0.1335, 0.1653], ["H", "4a", 0.3617, 0.3442, 0.291], ["Si", "4a", 0.0471, 0.2479, 0.608], ["Si", "4a", 0.4446, 0.2585, 0.8774], ["Si", "4a", 0.4582, 0.071, 0.3776], ["O", "4a", 0.0353, 0.4461, 0.1956], ["O", "4a", 0.0395, 0.0613, 0.1948], ["O", "4a", 0.113, 0.4069, 0.5766], ["O", "4a", 0.1229, 0.2489, 0.6898], ["O", "4a", 0.2193, 0.1231, 0.5757], ["O", "4a", 0.2278, 0.1725, 0.4024], ["O", "4a", 0.2293, 0.3563, 0.9114], ["O", "4a", 0.239, 0.281, 0.0913], ["O", "4a", 0.3835, 0.2519, 0.798], ["O", "4a", 0.4387, 0.0934, 0.9102], ["O", "4a", 0.4549, 0.0623, 0.2987], ["O", "4a", 0.4571, 0.4366, 0.2934]], "relaxed_in": "r²SCAN", "starting_structure": "a calculated one from the Materials Project"}, "values": {"sites": {"K": {"Vzz_1e21_V_per_m2": 0.3, "asymmetry": 0.57, "isotope": "39K", "quadrupole_coupling_size_MHz": 0.439, "highest_NQR_line_MHz": 0.231}, "Al1": {"Vzz_1e21_V_per_m2": -0.53, "asymmetry": 0.48, "Vzz_axis": "at 28° to its shortest bond (to O)", "isotope": "27Al", "quadrupole_coupling_size_MHz": 1.9, "highest_NQR_line_MHz": 0.546}, "Al2": {"Vzz_1e21_V_per_m2": 0.96, "asymmetry": 1.0, "isotope": "27Al", "quadrupole_coupling_size_MHz": 3.42, "highest_NQR_line_MHz": 0.905}, "Al3": {"Vzz_1e21_V_per_m2": -1.59, "asymmetry": 0.44, "Vzz_axis": "towards a neighbouring O", "isotope": "27Al", "quadrupole_coupling_size_MHz": 5.63, "highest_NQR_line_MHz": 1.63}, "H1": {"Vzz_1e21_V_per_m2": 4.24, "asymmetry": 0.08, "isotope": "2H", "quadrupole_coupling_size_MHz": 0.293, "highest_NQR_line_MHz": 0.225}, "H2": {"Vzz_1e21_V_per_m2": 4.31, "asymmetry": 0.04, "isotope": "2H", "quadrupole_coupling_size_MHz": 0.298, "highest_NQR_line_MHz": 0.226}, "Si1": {"Vzz_1e21_V_per_m2": 1.54, "asymmetry": 0.52}, "Si2": {"Vzz_1e21_V_per_m2": -1.37, "asymmetry": 0.32}, "Si3": {"Vzz_1e21_V_per_m2": -1.58, "asymmetry": 0.39}, "O1": {"Vzz_1e21_V_per_m2": -4.17, "asymmetry": 0.15, "isotope": "17O", "quadrupole_coupling_size_MHz": 2.58, "highest_NQR_line_MHz": 0.771}, "O2": {"Vzz_1e21_V_per_m2": 12.4, "asymmetry": 0.58, "isotope": "17O", "quadrupole_coupling_size_MHz": 7.67, "highest_NQR_line_MHz": 2.18}, "O3": {"Vzz_1e21_V_per_m2": 5.34, "asymmetry": 0.49, "isotope": "17O", "quadrupole_coupling_size_MHz": 3.3, "highest_NQR_line_MHz": 0.949}, "O4": {"Vzz_1e21_V_per_m2": -6.15, "asymmetry": 0.82, "isotope": "17O", "quadrupole_coupling_size_MHz": 3.81, "highest_NQR_line_MHz": 1.04}, "O5": {"Vzz_1e21_V_per_m2": 5.11, "asymmetry": 0.61, "isotope": "17O", "quadrupole_coupling_size_MHz": 3.16, "highest_NQR_line_MHz": 0.892}, "O6": {"Vzz_1e21_V_per_m2": 8.5, "asymmetry": 0.2, "isotope": "17O", "quadrupole_coupling_size_MHz": 5.26, "highest_NQR_line_MHz": 1.57}, "O7": {"Vzz_1e21_V_per_m2": 7.65, "asymmetry": 0.4, "isotope": "17O", "quadrupole_coupling_size_MHz": 4.74, "highest_NQR_line_MHz": 1.38}, "O8": {"Vzz_1e21_V_per_m2": 5.25, "asymmetry": 0.24, "isotope": "17O", "quadrupole_coupling_size_MHz": 3.25, "highest_NQR_line_MHz": 0.964}, "O9": {"Vzz_1e21_V_per_m2": -5.73, "asymmetry": 0.88, "isotope": "17O", "quadrupole_coupling_size_MHz": 3.55, "highest_NQR_line_MHz": 0.956}, "O10": {"Vzz_1e21_V_per_m2": 7.88, "asymmetry": 0.35, "isotope": "17O", "quadrupole_coupling_size_MHz": 4.88, "highest_NQR_line_MHz": 1.43}, "O11": {"Vzz_1e21_V_per_m2": -5.09, "asymmetry": 0.95, "isotope": "17O", "quadrupole_coupling_size_MHz": 3.15, "highest_NQR_line_MHz": 0.841}, "O12": {"Vzz_1e21_V_per_m2": 12.2, "asymmetry": 0.45, "isotope": "17O", "quadrupole_coupling_size_MHz": 7.56, "highest_NQR_line_MHz": 2.19}}}, "ground_state": {"method": "r²SCAN", "program": "dft", "energy_above_hull_meV_per_atom": 8, "magnetic_order": "none"}, "notes_on_the_results": {"notes": ["By Löwdin's projections, Al1's p orbital along the axis of Vzz holds 0.40 electrons, and the two across it 0.39 each on average; Al2's p orbital along the axis of Vzz holds 0.40 electrons, and the two across it 0.40 each on average; Al3's p orbital along the axis of Vzz holds 0.41 electrons, and the two across it 0.40 each on average. These counts move charge from anions to cations, so they compare only between sites with like neighbours, and to about 0.03 electron. In our tests an imbalance of under 0.2 electron followed the gradient poorly.", "Where the asymmetry is near 1, Vzz's sign and axis say little."]}, "run_times": {"this_property": ["r²SCAN single point with electric field gradients (42 atoms, 98 k-points): 29 s on 16 vCPUs (Intel Xeon).", "r²SCAN single point (42 atoms, 98 k-points): 57 s on 16 vCPUs (Intel Xeon).", "Together these used 23 vCPU-minutes."]}}